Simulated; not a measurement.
{"formula": "K2Pu2HfTe6", "space_group": "C2/m", "property": "relaxed structure and formation energy", "method": {"name": "r²SCAN+rVV10", "program": "dft", "known_error": "On compounds of Pa to Cm in our tests, with or without rVV10, it missed over 50 measured formation enthalpies by 0.07 to 0.08 eV per atom and 147 volumes by 2.2% on average."}, "notes": ["A learned potential took the relaxation's first steps, and DFT finished it. No distortion of lower symmetry was looked for, except any that an order of spins or orbitals brings, so the crystal may be unstable against one.", "The values with spin–orbit coupling rest on a further run, with no atom moved and the spins started along c. All the others leave it out. With Pa to Cm we haven't tested the coupling's effect on the formation energy against measurement, and it can differ much between functionals and between programs.", "The hull is built from a list of measured and predicted phases of these elements, in the same method. Most of those were relaxed by a learned potential and then loosely by DFT, which in a few left the potential's cell as it was.", "In our tests the cohesive energies of 22 transition metals missed by 0.4 eV per atom on average, and a compound carries its elements' errors in proportion.", "In our tests the cohesive energies of Th to Cm missed by up to 1 eV per atom.", "The density takes Pu's mass number as 244.", "A label such as Te1 counts that element's sites, in the structure's order.", "Our list of phases has no other structure of this formula, so none was compared.", "A partly filled 5f shell has several states in r²SCAN, and a calculation can end in one that is up to 0.1 eV per atom above the lowest, with another gap and another ranking of the magnetic orders.", "The moments on plutonium are the spins alone, without the orbital moment, which opposes the spin and is usually as large or larger. The real moments on plutonium, and their order, may be quite different, or they may vanish. With five 5f electrons plutonium's real moment is about 1 μB at most, and with six it is zero, so a larger spin here doesn't mean a larger real moment.", "Plutonium has no stable isotope, so this crystal is radioactive.", "Its gap is called direct or indirect in the zone of the magnetic cell, which is twice as large as the crystal's primitive cell and folds its bands.", "With moments on an open 5f shell, the gap in r²SCAN+rVV10 was typically one to two thirds of HSE06's in our tests, both without spin–orbit coupling, which may narrow them.", "r²SCAN+rVV10 can choose the wrong magnetic order, or give one to a crystal that really has none."], "caution": "Some of these results are doubtful; see the notes after them.", "values": {"formation_energy_eV_per_atom": -1.291, "energy_above_hull_meV_per_atom": 36, "cohesive_energy_eV_per_atom": 4.11, "band_gap_eV": 0.6, "gap_is_direct": true, "least_direct_gap_eV": 0.6, "density_g_per_cm3": 6.11, "volume_Å3_per_atom": 37.31, "magnetic_order": "antiferromagnetic", "kind_of_order_is_decided_in_this_method": true, "net_moment_μB_per_formula_unit": 0.0, "formation_energy_with_spin_orbit_eV_per_atom": -1.269, "band_gap_with_spin_orbit_eV": 0.56, "dimensions_of_bonding": 3, "is_polar": false, "nearest_neighbours_Å": {"Hf–Te": 2.91, "Pu–Te": 3.13, "K–Te": 3.47}, "neighbours": {"K": "6 Te (2 at 3.47, 2 at 3.49 and 2 at 3.51 Å) [KTe₆ octahedron, angles 73 to 103°]", "Pu": "6 Te (2 at 3.13 and 4 at 3.14 Å) [PuTe₆ octahedron, angles 82 to 94°]", "Hf": "6 Te (4 at 2.91 and 2 at 2.92 Å) [HfTe₆ octahedron]", "Te1": "1 Hf at 2.92 Å, 2 Pu at 3.13 Å and 2 K at 3.47 Å", "Te2": "1 Hf at 2.91 Å, 2 Pu at 3.14 Å and 2 K at 3.49 and 3.51 Å"}, "lowest_mixture_of_other_formulas": [{"formula": "KPuTe2", "space_group": "R-3m", "share_of_atoms": 0.727, "formation_energy_eV_per_atom": -1.457, "structure_is_from": "Alexandria"}, {"formula": "HfTe2", "space_group": "P-3m1", "share_of_atoms": 0.273, "formation_energy_eV_per_atom": -0.981, "structure_is_from": "the Materials Project"}], "energy_above_that_mixture_meV_per_atom": 36}, "structure": {"cell": {"a": 7.697, "b": 13.101, "c": 8.566, "beta": 108.16}, "sites": [["K", "4g", 0, 0.1737, 0], ["Pu", "4h", 0, 0.3322, 0.5], ["Hf", "2c", 0, 0, 0.5], ["Te", "4i", 0.2393, 0, 0.2936], ["Te", "8j", 0.231, 0.1543, 0.7096]], "relaxed_in": "r²SCAN+rVV10", "before_relaxation": {"source": "a calculated one from the Alexandria database", "space_group": "C2/m", "cell": {"a": 7.613, "b": 13.089, "c": 8.805, "beta": 107.48}, "sites": [["K", "4g", 0, 0.1719, 0], ["Pu", "4h", 0, 0.3323, 0.5], ["Hf", "2c", 0, 0, 0.5], ["Te", "4i", 0.2443, 0, 0.2978], ["Te", "8j", 0.2298, 0.1558, 0.7044]]}}, "notes_on_the_results": {"notes": ["Through its 6 Te, Pu shares edges with 3 Pu and 3 Hf. Through its 6 Te, Hf shares edges with 6 Pu. That count leaves out K.", "The formation energy is relative to bcc K, distorted δ-Pu (not its usual form, antiferromagnetic in r²SCAN+rVV10, unlike the real metal), hcp Hf and trigonal Te.", "In its magnetic order, a distortion strains the crystal by up to 0.3%, which is averaged out in the structure that is given.", "Spin–orbit coupling changes the gap by at most a third, and on average narrows the direct gaps by under a third of the least one, so the bands are taken not to be inverted by it. Its band edges weren't searched for again with spin–orbit coupling, so its gap with that may be too wide."]}, "run_times": {"relaxation_and_ground_state": ["The learned potential PET-OMat, first guess at the structure, which DFT may not use (11 atoms): 11 s on 4 vCPUs (AMD EPYC).", "r²SCAN+rVV10 single point, 2 runs (11 atoms, spin-polarised): 1.9 min (36 k-points, light settings) and 11 min (3×3×3 k-mesh) on 4 vCPUs (Intel Xeon).", "r²SCAN+rVV10 single point, 15 runs (spin-polarised): from 32 s (11 atoms, 48 k-points, light settings) to 3.4 min (44 atoms, 12 k-points, light settings) on 16 vCPUs (Intel Xeon), summing to 21 min.", "r²SCAN+rVV10 relaxation, 4 runs (spin-polarised): from 2.6 min (11 atoms, 96 k-points, 2 steps) to 12 min (22 atoms, 48 k-points, 2 steps) on 16 vCPUs (Intel Xeon), summing to 23 min.", "r²SCAN+rVV10 relaxation (22 atoms, 32 k-points, spin-polarised, 7 steps): 36 min on 32 vCPUs (Intel Xeon).", "r²SCAN+rVV10 relaxation, with its SCF unconverged (22 atoms, 32 k-points, spin-polarised): 13 min on 16 vCPUs (Intel Xeon).", "r²SCAN+rVV10 single point with band energies, 3 runs (22 atoms, spin-polarised): from 9.6 min (18 k-points, bands at 13 k-points) to 22 min (48 k-points, bands at 106 k-points) on 16 vCPUs (Intel Xeon), summing to 52 min.", "r²SCAN+rVV10+SOC single point with band energies (22 atoms, 18 k-points, bands at 13 k-points): 26 min on 16 vCPUs (Intel Xeon).", "Together these used 56 vCPU-hours."]}}